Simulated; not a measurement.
{"formula": "Mn4(PO4)3", "space_group": "Cc", "property": "band gap and magnetic moments under pressure", "method": {"name": "r²SCAN+U (U = 1.7 eV on Mn), from cells of slightly less and more volume with the shape and atoms relaxed, at 0 K", "program": "dft", "known_error": "In our tests of r²SCAN on nine mostly stiff crystals without moments, the gap's dE/d ln V was on average 1.0 eV from the measured one and its dE/dP 7 meV per GPa, though a soft crystal's error per GPa can be many times that, and those tests say nothing of a magnet's slopes."}, "notes": ["The remaining notes are on the crystal's structure and ground state.", "In our tests on oxides of divalent Mn or Ni, the gap in r²SCAN with a U was mostly too narrow, by up to 1.8 eV.", "r²SCAN+U can choose the wrong magnetic order, or give one to a crystal that really has none."], "caution": "Some of these results are doubtful; see the notes after them.", "structure": {"cell": {"a": 12.279, "b": 12.614, "c": 6.446, "beta": 115.66}, "sites": [["Mn", "4a", 0, 0.0074, 0], ["Mn", "4a", 0.0177, 0.252, 0.2028], ["Mn", "4a", 0.2342, 0.3462, 0.0739], ["Mn", "4a", 0.3024, 0.1409, 0.8202], ["P", "4a", 0.0162, 0.2054, 0.6985], ["P", "4a", 0.2569, 0.3981, 0.5809], ["P", "4a", 0.2708, 0.1198, 0.297], ["O", "4a", 0.0569, 0.2776, 0.9089], ["O", "4a", 0.1101, 0.1264, 0.6864], ["O", "4a", 0.1344, 0.1114, 0.2434], ["O", "4a", 0.1934, 0.34, 0.3471], ["O", "4a", 0.2009, 0.5082, 0.5573], ["O", "4a", 0.2379, 0.3316, 0.7607], ["O", "4a", 0.2822, 0.1996, 0.1186], ["O", "4a", 0.3174, 0.0155, 0.2559], ["O", "4a", 0.3452, 0.1667, 0.537], ["O", "4a", 0.3958, 0.4088, 0.6527], ["O", "4a", 0.4226, 0.3758, 0.2138], ["O", "4a", 0.4687, 0.2278, 0.979]], "relaxed_in": "r²SCAN+U (U = 1.7 eV on Mn)", "starting_structure": "a calculated one from the Materials Project"}, "values": {"gap_slope_with_pressure_meV_per_GPa": null, "gap_slope_with_log_volume_eV": null, "least_direct_gap_slope_with_log_volume_eV": null, "log_moment_slope_with_log_volume": 0.05, "hydrostatic_bulk_modulus_GPa": 101}, "ground_state": {"method": "r²SCAN+U", "program": "dft", "energy_above_hull_meV_per_atom": 12, "band_gap_eV": 0.53, "magnetic_order": "ferrimagnetic", "kind_of_order_is_decided_in_this_method": false}, "notes_on_the_results": {"notes": ["With 2% less and more volume (steps of 0.02 in ln V), and the shape and atoms relaxed, in the same magnetic order, the pressure changes by +2.08 and −1.97 GPa, which is a bulk modulus of 101 GPa. Each 1% of volume changes a by 0.58%, b by 0.18% and c by 0.28%, and the angles too.", "The r²SCAN+U gap changes by +8 meV when squeezed and by 0 meV when stretched. Those make no single slope. The squeezed side alone gives a dE/d ln V of −0.41 eV and the stretched side 0.01, and neither counts as a result.", "The least direct gap changes by −9 meV when squeezed and by +19 meV when stretched. Those make no single slope. The squeezed side alone gives a dE/d ln V of 0.47 eV and the stretched side 0.96, and neither counts as a result.", "The integral of the spin density's size, which is 1.00 μB per atom, changes by −0.10% when squeezed and by +0.11% when stretched, so d ln m/d ln V is 0.05. The net moment doesn't change.", "The remaining notes are on the crystal's structure and ground state.", "The crystal's relaxation moved far from the starting structure.", "The magnetic order is undecided, since the lowest states are too close to rank with confidence."]}, "run_times": {"this_property": ["r²SCAN+U relaxation in a fixed cell, 11 runs (38 atoms, 90 k-points, spin-polarised): from 3.7 min (3 steps) to 14 min (7 steps) on 16 vCPUs (Intel Xeon), summing to 1.7 h.", "r²SCAN+U single point with band energies, 3 runs (38 atoms, 90 k-points, spin-polarised): from 3.0 min (bands at 49 k-points) to 4.4 min (bands at 78 k-points) on 16 vCPUs, summing to 11 min.", "Together these used 30 vCPU-hours."]}}